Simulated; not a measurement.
{"title": "A matched pair for the selective deposition of HfO₂: HfCp₂Me₂, with no inhibitor, on Co(0001) and on SiO₂", "precursor": "HfCp₂Me₂ [bis(cyclopentadienyl)dimethylhafnium]", "series": ["Selective deposition: HfCp₂Me₂ [bis(cyclopentadienyl)dimethylhafnium], with no inhibitor, on two surfaces. The first is each member in turn, and the second is amorphous SiO₂ with 4.1 OH per nm²", "Selective deposition: each precursor, with no inhibitor, on two surfaces. The first is bare Co(0001), and the second is amorphous SiO₂ with 4.1 OH per nm²"], "method": "Plane-wave PAW DFT, on periodic slabs. Learned potentials quenched any glass and proposed the poses and paths, and r²SCAN+rVV10 refined the lowest, so it gives the structures, bond lengths and charges. The other functionals' energies are single points on those structures, with hybrids only where the slab has a gap. A lower pose or path may exist, and only a few sorts of first reaction were searched.", "known_errors": "Such calculations failed our test of whether they predict a measured selectivity. A kinetic rule, which we fixed beforehand, turned their energies into a call of growth on one surface, on the other, or with no selectivity. It was right for 22 of 50 published cases (44%), where always saying “no selectivity” is right for 25. Of the 25 selective cases it got 6 and had 3 backwards, and it called 9 of the other 25 selective. Where all the functionals agreed it was right for 19 of 38. On 24 further cases it got 11, as does that same guess. This tests the slabs, the energies and that rule together, and says nothing of any one energy's accuracy. The simpler comparisons of rates that are given here weren't tested themselves, and neither they nor the methods' agreement should be read as a forecast of whether or where a film grows. Each surface is one small, ideal patch, which is taken to stay as it is. A rate is that of the most reactive site that was found, however scarce, so a face with few such sites can seem as reactive as one with many. Steps, grain boundaries, dirt, later reactions, the precursor's decomposition in the gas and the growth of nuclei are left out, so a ratio of first steps' rates isn't a film's selectivity. This method's transition states missed our check against measurements: r²SCAN+rVV10 put 18 of 19, mostly of small molecules on silicon and metals, lower against the gas than experiments do, and was off by 0.38 eV on average (76% of their mean size, or 3.7 decades in a rate at 250 °C), and rev-vdW-DF2 by 0.30 eV (59%). A second check judged r²SCAN+rVV10's mean errors by pass marks that we fixed beforehand. Its measurements are mostly of small molecules, and its desorptions mostly of weakly bound ones, near 200 K. The 55 free-energy barriers to desorption from metals were 22% off, mostly too high, which passes, but is no better than guessing one value for all (rev-vdW-DF2 was 30% off, mostly too low, and misses). Without Au and Ag r²SCAN+rVV10's error is 32%, which would miss. The 31 on bare oxides and graphite were 18% off, which passes (rev-vdW-DF2 was 29% off, and misses). The 20 prefactors of desorption were 1.5 decades off, mostly too high, which only just passes, but is no better than guessing one value for all. The 16 free-energy barriers to a first reaction on metals were 26% off, mostly too low, which misses (rev-vdW-DF2 was 26% off, mostly too low, and misses). The 14 free-energy barriers to a layer's decomposition on metals were 51% off, mostly too high, which misses, and is no better than guessing one value for all (rev-vdW-DF2 was 50% off, and misses). The worst was four times too high, in a perfect layer that left its fragments no free site, and 3 more layers gave no value. The 10 chances that a precursor reacts at a collision were 4.2 decades off, too high in 8, which misses, and is no better than guessing one value for all (rev-vdW-DF2 was 4.0 decades off, too high in 8, and misses). About half of those references are our estimates from the dose that saturates a face, whereas the calculation is for its best site. The 12 chances that H₂ or CH₄ reacts at a collision with a metal were 1.6 decades off, too high in 12, which passes (rev-vdW-DF2 was 1.0 decades off, too high in 10, and passes). The 43 full layers' densities were 27% off, which misses. On metals the outcome was right for 42 of 43 molecules that react on heating, and 18 of 27 that leave whole, which misses. Another 5 of its slowest cases hadn't ended. No rate was checked for a precursor of Mo, Ru or Hf, on a native oxide, or for any precursor on a layer. The SiO₂ slab isn't in its lowest form. The values here count from the slab as it was prepared, unless they say otherwise.", "definitions": "Energies are electronic ones, in eV, with no zero-point term. A binding energy, a top and a reaction energy count from the surface and the molecule apart, and are negative where they lie lower. A reaction's top is its highest saddle, or what stands in for one, and its products may lie higher still. Its barrier is that top above the whole molecule's bound state, as it's given. No barrier was searched between that state and the gas or a path's start, so the desorption barrier is taken as the binding's size. A reaction's values are those of the site where its path was followed, and its product may lie lower at another. A table of the fastest reaction's rates takes each method's own fastest at each temperature. A star marks what is bound to the surface, and ·H a molecule or ligand that has taken up a hydrogen.", "rates": {"about": "Rates are by transition-state theory, from each named method's energies on r²SCAN+rVV10's structures, with a value for each temperature. The spread is the range of the methods' logarithms. rev-vdW-DF2 and optB88-vdW are close kin, so their agreement shows little. Gases are ideal, with their translation, rigid rotation, symmetry number and spin. Calculated vibrations are r²SCAN+rVV10's harmonic ones, of the whole molecule and of the surface's light atoms that it engages. A small imaginary one counts as real, and any under 50 cm⁻¹ is raised to that. Estimated vibrations come from a rule of ours, which turns a gas's rigid motions into soft vibrations and is fitted to calculated ones, so their prefactors are only typical ones. On 919 calculated states, most of them outside that fit, it misses the free energy's thermal part by 12% on average (about 13-fold in a rate at 280 °C), and by far more with bulky ligands, so it's shifted to match a like calculated state where there is one. Every site is taken to cover 0.2 nm², to match the calculated one, to ignore its neighbours and to trap each molecule that strikes it while it's empty. Desorption follows from that by detailed balance. “At once” marks a constant over kT/h, about 10¹³ s⁻¹, where this theory fails and no spread is given. A reaction's rate is how fast an unreacted site is converted for good, if that were its only reaction. A product can fall back until its by-product leaves, or until a further step uses it up, which is assumed to take a second. Only the time that a site spends unreacted is counted, so a rate can exceed that step's. An H atom that splits off an arriving molecule on a metal is assumed not to return. The rate includes the wait for a molecule, so it can't exceed the collisions, and methods that all reach that limit may still differ on the barrier. Tunnelling, other conformers and a weakly bound molecule's free gliding are left out, so the spread isn't the whole error. These are single steps on an ideal face, and not rates of growth.", "celsius": [150, 250, 350], "pressures_Pa": {"precursor": 10}}, "surfaces": {"Co(0001)": {"is": "bare Co(0001)", "work_function_eV": {"r²SCAN+rVV10": 5.11}}, "SiO₂": {"is": "amorphous SiO₂ with 4.1 OH per nm²", "note": "This is one patch of 1.5 nm² of one glass, whose sites differ from each other and from other patches'. It has strained small rings, and hollows about 5 Å deep.", "slab's_band_edges_from_the_vacuum_eV": {"r²SCAN+rVV10": {"highest_filled": -8.15, "lowest_empty": -1.93}, "HSE06-D3(BJ)": {"highest_filled": -9.09, "lowest_empty": -1.75}}}}, "precursor_on_the_clean_surfaces": {"Co(0001)": {"cell": "0.84 nm², 64 atoms before the gas, 3×3 k-points and 510 eV", "whole_molecule": {"held_by": "3 bonds between its C and the face's Co", "shortest_distances_Å": {"its C to the face's Co": 2.22}, "its_most_stretched_bond": "Hf–C, by 6%", "bader_charge_of_the_bound_molecule_e": 0.06, "binding_energy_eV": {"r²SCAN+rVV10": -1.33, "rev-vdW-DF2": -1.01, "optB88-vdW": -1.05, "spread": "0.32 eV (24%)"}, "vibrations": "calculated", "desorption": {"log10_prefactor_per_second_at_250_C": 18.6, "log10_rate_constant_per_second": {"r²SCAN+rVV10": [3.2, 6.1, 8.1], "rev-vdW-DF2": [6.9, 9.2, 10.6], "optB88-vdW": [6.5, 8.8, 10.4], "spread": [3.7, 3.1, 2.5]}}}, "fastest_reaction_by_r²SCAN+rVV10_at_250_C": {"equation": "HfCp₂Me₂ → C₁₂H₁₅Hf* + H*, by C–H scission", "doubts": ["Some of these results are doubtful; see the notes after them."], "sort": "scission of one of its C–H bonds", "lengths_at_its_top_Å": {"C–H, parting": 1.6}, "bader_charge_of_the_gas's_atoms_at_its_end_e": -0.99, "barrier_eV": {"r²SCAN+rVV10": 0.35, "rev-vdW-DF2": 0.17, "optB88-vdW": 0.43, "spread": "0.26 eV (74%)"}, "top_eV": {"r²SCAN+rVV10": -0.98, "rev-vdW-DF2": -0.84, "optB88-vdW": -0.61, "spread": "0.37 eV (38%)"}, "reaction_energy_eV": {"r²SCAN+rVV10": -1.84, "rev-vdW-DF2": -1.58, "optB88-vdW": -1.33, "spread": "0.51 eV (28%)"}, "vibrations": "calculated", "log10_prefactor_per_second_at_250_C": 12.3, "notes_on_the_results": {"doubts": ["By r²SCAN+rVV10 at 250 °C its H could return within a second, so its rate holds only if that H is carried off.", "On its path the molecule comes near its periodic image, so the values include that contact."]}}, "log10_rate_of_the_fastest_reaction_per_site_per_second": {"r²SCAN+rVV10": [4.1, 4.1, 4.1], "rev-vdW-DF2": [4.1, 4.1, 4.1], "optB88-vdW": [4.1, 4.1, 3.9], "spread": [0.0, 0.0, 0.2]}, "other_reactions": [{"equation": "HfCp₂Me₂ → Hf(C₅H₅)₂Me* + Me*", "doubts": ["Its top is the highest structure on the lowest way through all that DFT's search calculated, and may be no true saddle.", "Some of these results are doubtful; see the notes after them."], "r²SCAN+rVV10": {"top_eV": -1.1, "reaction_energy_eV": -1.85}, "notes_on_the_results": {"doubts": ["At 250 °C its product mostly falls back.", "On its path the molecule comes near its periodic image, so the values include that contact.", "Its reaction energy is that of a lower form of the product, to which no way was calculated."]}}]}, "SiO₂": {"cell": "1.45 nm², 101 atoms before the gas, 1×1 k-points and 540 eV", "whole_molecule": {"held_by": "no bond or hydrogen bond, going by distances", "shortest_distances_Å": {"its C to the face's H": 2.1}, "bader_charge_of_the_bound_molecule_e": 0.06, "binding_energy_eV": {"r²SCAN+rVV10": -1.2, "rev-vdW-DF2": -1.09, "optB88-vdW": -1.44, "HSE06-D3(BJ)": -1.35, "ωB97M-V": -1.3, "spread": "0.35 eV (29%)"}, "vibrations": "calculated", "desorption": {"log10_prefactor_per_second_at_250_C": 18.1, "log10_rate_constant_per_second": {"r²SCAN+rVV10": [5.3, 7.8, 9.4], "rev-vdW-DF2": [6.6, 8.9, 10.3], "optB88-vdW": [2.4, 5.5, 7.5], "HSE06-D3(BJ)": [3.4, 6.3, 8.2], "ωB97M-V": [4.1, 6.8, 8.6], "spread": [4.2, 3.4, 2.8]}}}, "fastest_reaction_by_r²SCAN+rVV10_at_250_C": {"equation": "O–H* + HfCp₂Me₂ → O–Hf(C₅H₅)₂Me* + CH₄", "doubts": ["Some of these results are doubtful; see the notes after them."], "sort": "exchange of its Me with the face's O–H", "lengths_at_its_top_Å": {"O–H, parting": 1.31, "Hf–C, parting": 2.43, "H–C, forming": 1.32, "Hf–O, forming": 3.58}, "barrier_eV": {"r²SCAN+rVV10": 0.46, "rev-vdW-DF2": 0.36, "optB88-vdW": 0.38, "HSE06-D3(BJ)": 0.51, "ωB97M-V": 0.64, "spread": "0.28 eV (61%)"}, "top_eV": {"r²SCAN+rVV10": -0.74, "rev-vdW-DF2": -0.72, "optB88-vdW": -1.05, "HSE06-D3(BJ)": -0.84, "ωB97M-V": -0.66, "spread": "0.39 eV (53%)"}, "reaction_energy_with_the_by_product_in_the_gas_eV": {"r²SCAN+rVV10": -2.51, "rev-vdW-DF2": -2.42, "optB88-vdW": -2.74, "HSE06-D3(BJ)": -2.58, "ωB97M-V": -2.59, "spread": "0.32 eV (13%)"}, "desorption_barrier_of_the_by_product_eV": {"r²SCAN+rVV10": 0.16, "rev-vdW-DF2": 0.15, "optB88-vdW": 0.22, "HSE06-D3(BJ)": 0.18, "ωB97M-V": 0.18, "spread": "0.07 eV (44%)"}, "vibrations": "calculated", "log10_prefactor_per_second_at_250_C": 12.4, "notes_on_the_results": {"doubts": ["Another proposed path, which might be lower, came to nothing in DFT."]}}, "log10_rate_of_the_fastest_reaction_per_site_per_second": {"r²SCAN+rVV10": [4.1, 4.1, 3.7], "rev-vdW-DF2": [4.1, 4.0, 3.7], "optB88-vdW": [4.1, 4.1, 4.1], "HSE06-D3(BJ)": [4.1, 4.1, 4.0], "ωB97M-V": [4.1, 3.9, 3.3], "spread": [0.0, 0.2, 0.8]}, "other_reactions": [{"equation": "O–H* + HfCp₂Me₂ → O–Hf(C₅H₅)Me₂* + CpH", "doubts": ["Some of these results are doubtful; see the notes after them."], "r²SCAN+rVV10": {"top_eV": 0.36, "reaction_energy_with_the_by_product_in_the_gas_eV": -0.49}, "notes_on_the_results": {"doubts": ["Its saddle is very loose, or another motion's."]}}]}}, "comparison": {"about": "These are calculated steps on ideal slabs, and no forecast of whether or where a film grows, even where the methods agree. A rule that we built on such steps called 22 of 50 published cases of selective deposition rightly (44%), where always saying “no selectivity” gets 25. What follows comes from the same states as the rates above. The precursor's uptake is how often an empty site gains it for at least a second. Where the bound molecule stays that long, every collision is assumed to count, less any that a calculated saddle before that state turns back. Otherwise it's the collisions times the chance of its likeliest reaction that leaves its central atom there. It has a range where a product can fall back or carry that atom off, or where the whole molecule, if it ignored its neighbours, would fill most sites but leaves within a second, as the further step that uses that state up takes a second or no time. Where r²SCAN+rVV10 has a by-product leave within that second, its calculated exit is the further step, and gives no range.", "log10_of_the_precursor's_uptake_on_Co(0001)_over_that_on_SiO₂": {"r²SCAN+rVV10": [0.0, 0.0, 0.3], "rev-vdW-DF2": [0.0, 0.1, 0.4], "optB88-vdW": [0.0, 0.0, -0.2], "spread": [0.0, 0.1, 0.6]}, "at_250_C": "By r²SCAN+rVV10, on Co(0001) the precursor is taken up by reacting (HfCp₂Me₂ → C₁₂H₁₅Hf* + H*, by C–H scission), at about 10^4 s⁻¹. On Co(0001) that holds only if the H that it loses doesn't return. On SiO₂ the precursor is taken up by reacting (O–H* + HfCp₂Me₂ → O–Hf(C₅H₅)₂Me* + CH₄), at about 10^4 s⁻¹. Its calculated uptake is within tenfold on the two by all 3 methods. It's over 1 s⁻¹ on both by all 3 methods."}, "run_times": {"about": "Measured hours of all the calculations that this pair draws on, most of which other records share. A card is a GPU.", "programs": ["dft", "dft", "PET-MAD-S 1.6.0", "PET-OMat-S 1.0.0", "simple-dftd3 1.7"], "r²SCAN+rVV10": {"core_hours": 1734.0, "card_hours": 0.28}, "rev-vdW-DF2": {"core_hours": 21.61}, "optB88-vdW": {"core_hours": 27.89}, "HSE06-D3(BJ)": {"core_hours": 0.16, "card_hours": 0.07}, "ωB97M-V": {"core_hours": 0.46, "card_hours": 0.15}, "searches, and other runs": {"core_hours": 174.41, "card_hours": 0.07}}}